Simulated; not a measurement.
{"formula": "La3Au2Si3", "space_group": "Cmcm", "property": "Mössbauer parameters", "of": {"nucleus": "197Au"}, "method": {"name": "r²SCAN", "program": "dft", "known_error": "Those of linear gold(I) were 11 to 38% too small, and those of square-planar gold(III) up to 1.9 mm/s off, most of all where the measured one is near zero."}, "notes": ["Spin–orbit coupling is left out, which can move the gradients at and beside Au. In our tests it moved some heavy elements' by next to nothing, and Bi's in Bi₂Se₃ by over half.", "The line was fitted to shifts from −1.47 to +2.45 mm/s, so one outside that range may be further off."], "values": {"sites": {"Au": {"isomer_shift_mm_per_s": null, "quadrupole_splitting_mm_per_s": 3.99, "Vzz_1e21_V_per_m2": 37.5, "asymmetry": 0.16, "Vzz_axis": "at 89° to its shortest bond (to Si)"}}}, "structure": {"cell": {"a": 4.37, "b": 11.271, "c": 15.72}, "sites": [["La", "4c", 0, 0.0702, 0.25], ["La", "8f", 0, 0.3562, 0.096], ["Au", "8f", 0, 0.3536, 0.615], ["Si", "4c", 0, 0.788, 0.25], ["Si", "8f", 0, 0.0737, 0.0528]], "relaxed_in": "r²SCAN", "starting_structure": "a calculated one from the Alexandria database"}, "ground_state": {"method": "r²SCAN", "program": "dft", "energy_above_hull_meV_per_atom": 48, "magnetic_order": "none"}, "notes_on_the_results": {"notes": ["The parameters are for atoms at rest. Velocities are for the γ ray of 77.3 keV. The splitting has the sign of eQVzz, for the ground level's tabulated quadrupole moment Q of +547 mb (Stone, IAEA, INDC(NDS)-0833, 2021).", "At Au the isomer shift comes out as +4.69 mm/s.", "By Löwdin's projections in the DFT code, Au's d orbitals hold 9.52 electrons, and dxy + dx²−y² − (dxz + dyz)/2 − dz² is −0.04, with z along the axis of Vzz. These counts move charge from anions to cations, so they compare only between sites with like neighbours, and to about 0.03 electron. A positive imbalance makes Vzz more positive, but uneven p orbitals, which aren't counted, often outweigh it.", "The isomer shift is against a source in Pt, from the density at the nucleus by a straight line that is fitted to the measured shifts of 12 sites. It misses those by nearly a fifth of their range, so the shift isn't given as a value."]}, "run_times": {"this_property": ["r²SCAN single point with electric field gradients (16 atoms, 480 k-points): 4.4 min on 4 vCPUs (Intel Xeon).", "r²SCAN single point with electric field gradients on a coarser k-mesh as a check (16 atoms, 288 k-points): 2.0 min on 4 vCPUs (Intel Xeon).", "r²SCAN single point (16 atoms, 288 k-points): 21 s on 16 vCPUs (AMD EPYC).", "Together these used 31 vCPU-minutes."]}}